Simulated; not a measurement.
{"subject": "Segregation of S in place of Si to the coincidence interface of Si-terminated CoSi2(111) with N-terminated WC-type TaN(0001)", "series": ["Guests in place of Si at the coincidence interface of Si-terminated CoSi2(111) with N-terminated WC-type TaN(0001), in which the guest changes", "S in place of Si at the interfaces of CoSi2 (fluorite), in which the other material or the faces that meet changes"], "method": "Plane-wave PAW r²SCAN, at a cutoff of 510 eV, with no spin–orbit coupling, zero-point energy or entropy. The periodic cell has 189 sites and one guest for every 0.86 nm² of the interface, 9.9 Å from its images. Its size is fixed, and its second interface, whose atoms are held, is 15.2 Å away across the CoSi2. The learned potential PET-MAD proposed forms at the interface from 83 starts. r²SCAN relaxed 7 of those forms, mostly the likeliest to be lowest. The perfect crystal, in a cell of 96 sites, was searched likewise. Throughout, the perfect crystal included, the guest replaces one Si atom. It may prefer another sort of site, which isn't compared here. A guest beside a vacancy wasn't tried, and a large one may lie lower there. Nor was it tried on the sites of the TaN or inside that, where it may lie lower. Relaxations ran to 0.015 eV/Å, looser than the program's default, on 4 k-points with a Gaussian smearing of 0.25 eV. Each energy is a single point on 28 k-points, at a smearing of 0.15 eV, with a search for lower electronic states, extrapolated to no smearing. In those the program solves a few k-points and interpolates to the rest, which isn't its default, and the search's trials take a coarser mesh. The other cells' meshes are about as dense. The other methods are such single points on r²SCAN's lowest structures, scaled to their own volume of CoSi2: PBEsol (480 eV, lengths × 0.9993) and RPBE (480 eV, lengths × 1.0144). Neighbours are an element's atoms up to 1.25 times as far as its nearest. A segregation energy is a form's energy less that of the guest's lowest form in the perfect crystal, so a negative one means that the interface binds it. Whether the guest would dissolve or precipitate isn't tested.", "known_errors": "In our tests on 6 cases at interfaces, twice the area moved the lowest segregation energy by 0.04 eV on average (8% of the mean size, and at most 0.11 eV), and the change in the work of separation by 0.07 eV on average (8% of the mean size, and at most 0.18 eV). Harder searches on other potentials found a form over 0.05 eV lower, in the bulk or at the interface, in none of 20 random cases, and on the faces in 4 of 20. None of those tests had a compound wire or SiO2. ", "lab_check": "Too few measurements could be compared to pass or fail our segregation energies at interfaces. Against the only one, a loosely measured enthalpy at Al's interface with Al₂O₃, r²SCAN bound the guest too weakly, by 57% of the measured size.", "clean_interface": {"method": "r²SCAN", "surface_cells_of_wire_and_partner": [7, 12], "angle_between_their_shortest_lattice_vectors_deg": 10.9, "wire_strain_percent": 0, "partner_principal_strains_percent": [-2.2, -2.2], "wire_thickness_A": 15.2, "partner_thickness_A": 9.9, "wire_atoms_in_a_full_layer": 21, "wire_atoms_added_at_the_interface": 0, "wires_outer_layers": [{"atoms": 21, "spacing_from_the_partners_first_layer_A": 2.14}], "pairs_across_the_interface": {"Co-N": {"shortest_A": 2.03, "within_2.36_A": {"pairs_per_nm2": 7.0, "mean_A": 2.12}}, "Co-Ta": {"shortest_A": 3.08, "within_3.55_A": {"pairs_per_nm2": 3.5, "mean_A": 3.29}}, "Si-N": {"shortest_A": 1.7, "within_2.18_A": {"pairs_per_nm2": 14.0, "mean_A": 1.8}}, "Si-Ta": {"shortest_A": 2.53, "within_3.37_A": {"pairs_per_nm2": 12.8, "mean_A": 3.0}}}, "a_layer_of_the_wire": "It has 3 planes, over which its values are means. The outermost plane is 1.38 Å from the partner's first layer.", "work_of_parting_one_layer_within_the_wire_J_m2": 3.07, "found_by": "learned potentials' searches over translations and the number of the wire's formula units, with the lowest forms relaxed in r²SCAN. The orientation and termination were chosen, and the interface was kept sharp."}, "in_the_perfect_crystal": [{"form": "in place of Si", "r²SCAN": {"site_without_the_guest": {"neighbours": "4 Co at a mean 2.30 Å and 6 Si at a mean 2.66 Å", "Voronoi_volume_A3": 13.5}, "guest_to_neighbours_A": {"Co": [2.2, 2.2, 2.2, 2.2], "Si": [2.74, 2.74, 2.75, 2.75, 2.75, 2.76]}, "guest_Voronoi_volume_A3": 13.4, "largest_move_of_the_host_A": 0.11, "guest_Bader_charge_e": -0.65}}], "at_the_interface": [{"form": "in place of Si, 2.0 Å from the plane", "such_places_per_nm2": 1.17, "r²SCAN": {"site_without_the_guest": {"neighbours": "4 Co at a mean 2.29 Å, 5 Si at a mean 2.69 Å and 3 N at a mean 3.25 Å", "Voronoi_volume_A3": 13.3}, "guest_to_neighbours_A": {"Co": [2.15, 2.23, 2.26, 2.29], "Si": [2.56, 2.72, 2.86, 2.97, 2.98]}, "guest_Voronoi_volume_A3": 13.5, "largest_move_of_the_host_A": 0.2, "guest_Bader_charge_e": -0.71, "segregation_energy_eV": -0.64}}, {"form": "in place of Si, 2.3 Å from the plane", "such_places_per_nm2": 1.17, "r²SCAN": {"site_without_the_guest": {"neighbours": "4 Co at a mean 2.26 Å and 6 Si at a mean 2.70 Å", "Voronoi_volume_A3": 13.2}, "guest_to_neighbours_A": {"Co": [2.19, 2.19, 2.2, 2.2], "Si": [2.6, 2.71, 2.74, 2.76, 2.76, 3.02]}, "guest_Voronoi_volume_A3": 13.1, "largest_move_of_the_host_A": 0.1, "guest_Bader_charge_e": -0.67, "segregation_energy_eV": -0.26}}, {"form": "in place of Si, 2.1 Å from the plane (the roomiest site)", "such_places_per_nm2": 1.17, "r²SCAN": {"site_without_the_guest": {"neighbours": "4 Co at a mean 2.36 Å, 6 Si at a mean 2.74 Å and 3 N at a mean 3.32 Å", "Voronoi_volume_A3": 13.8}, "guest_to_neighbours_A": {"Co": [2.25, 2.26, 2.27, 2.38], "Si": [2.67, 2.79, 2.82, 2.87, 2.92, 3.1], "N": [2.86, 3.37]}, "guest_Voronoi_volume_A3": 14.1, "largest_move_of_the_host_A": 0.21, "guest_Bader_charge_e": -0.68, "segregation_energy_eV": -0.19}}, {"form": "in place of Si, 2.1 Å from the plane", "such_places_per_nm2": 1.17, "r²SCAN": {"site_without_the_guest": {"neighbours": "4 Co at a mean 2.36 Å, 5 Si at a mean 2.60 Å and 4 N at a mean 3.46 Å", "Voronoi_volume_A3": 13.2}, "guest_off_that_site_A": 0.46, "guest_to_neighbours_A": {"Co": [2.19, 2.21, 2.28], "Si": [2.4, 2.51, 2.62, 2.95, 2.99], "N": [2.99, 3.46, 3.47]}, "guest_Voronoi_volume_A3": 13.8, "largest_move_of_the_host_A": 0.37, "guest_Bader_charge_e": -0.81, "segregation_energy_eV": 0.04}}, {"form": "in place of Si, 2.3 Å from the plane", "such_places_per_nm2": 1.17, "r²SCAN": {"site_without_the_guest": {"neighbours": "4 Co at a mean 2.32 Å, 6 Si at a mean 2.66 Å and 1 N at a mean 3.02 Å", "Voronoi_volume_A3": 13.2}, "guest_to_neighbours_A": {"Co": [2.21, 2.22, 2.22, 2.25], "Si": [2.53, 2.7, 2.81, 2.85, 2.87, 2.88], "N": [2.99]}, "guest_Voronoi_volume_A3": 13.1, "largest_move_of_the_host_A": 0.22, "guest_Bader_charge_e": -0.69, "segregation_energy_eV": 0.06}}, {"form": "in place of Si, 2.1 Å from the plane", "such_places_per_nm2": 1.17, "r²SCAN": {"site_without_the_guest": {"neighbours": "4 Co at a mean 2.29 Å, 5 Si at a mean 2.57 Å and 2 N at a mean 3.20 Å", "Voronoi_volume_A3": 12.5}, "guest_to_neighbours_A": {"Co": [2.16, 2.19, 2.19, 2.2], "Si": [2.5, 2.58, 2.72, 2.73, 2.86]}, "guest_Voronoi_volume_A3": 12.5, "largest_move_of_the_host_A": 0.34, "guest_Bader_charge_e": -0.72, "segregation_energy_eV": 0.16}}, {"form": "in place of Si, 0.8 Å from the plane (the tightest site)", "such_places_per_nm2": 1.17, "r²SCAN": {"site_without_the_guest": {"neighbours": "3 N at a mean 1.81 Å and 2 Co at a mean 2.28 Å", "Voronoi_volume_A3": 9.5}, "guest_off_that_site_A": 1.21, "guest_to_neighbours_A": {"N": [1.66], "Co": [2.1, 2.16, 2.26]}, "guest_Voronoi_volume_A3": 11.0, "largest_move_of_the_host_A": 0.87, "guest_Bader_charge_e": 0.12, "segregation_energy_eV": 0.61}}], "lowest_form": {"segregation_energy_eV": {"r²SCAN": -0.64, "PBEsol": -0.49, "RPBE": -0.61}, "agreement": "The methods agree on the sign. In r²SCAN, PBEsol and RPBE the interface binds the guest. They span 0.15 eV, or 23% of the largest."}, "cohesion": {"method": "The cell is parted between its two materials by 13 Å of vacuum, with a dipole correction, and relaxed. The change in the work of separation is the guest's energy on the faces less that in its lowest form at the interface (Rice and Wang's measure), so a positive one strengthens it and a negative one embrittles it. This is ideal brittle parting, with no plasticity, and it matters only as far as the guest gathers there. r²SCAN relaxed 2 of the potential's forms on the faces. The two materials stay joined at the cell's second interface.", "lab_check": "This sort missed its lab check, of the sign of a guest's effect on adhesion. With the guest in the lowest form that counted on either face, r²SCAN (in some cases r²SCAN+rVV10) had the right sign in 12 of 13 cases where it lowers a measured adhesion, and in 6 of 11 where it raises one (3 of 11 before we found values on oxides' faces unsound, and stopped counting them). With the guest kept on the wire's face those were 9 of 13 and 9 of 11. Most of the measurements are loose, and a bare face can be far more reactive than a real one.", "doubts": ["Some of these results are doubtful; see the notes after them."], "with_the_guest_on_the_face_of_the_wire": {"form": "in place of Si, 0.2 Å beyond the outermost plane of the face of CoSi2", "r²SCAN": {"site_without_the_guest": {"neighbours": "3 Co at a mean 2.27 Å and 3 Si at a mean 2.59 Å"}, "guest_to_neighbours_A": {"Co": [2.2, 2.21, 2.21], "Si": [2.76, 2.77, 2.77]}, "largest_move_of_the_host_A": 0.13, "guest_Bader_charge_e": -0.59, "change_in_work_function_eV": -0.06, "segregation_energy_eV": -2.01}, "change_in_work_of_separation_eV_per_guest": {"r²SCAN": -1.37, "PBEsol": -1.33, "RPBE": -1.3}, "at_this_coverage": {"r²SCAN": {"J_m2": -0.26, "percent_of_the_clean_work": -8.2}}, "agreement": "The methods agree on the sign. In r²SCAN, PBEsol and RPBE it lowers the work of this parting, which may not be the easiest. They span 0.07 eV, or 5% of the largest."}, "with_the_guest_on_the_face_of_the_other_material": "No form there counted, so there's no value, though that parting may be the easier one.", "notes_on_the_results": {"doubts": ["The clean CoSi2 parts more easily within itself, so this isn't where the joint would break, and its own atoms may also gain by staying on the other face.", "So its faces are metastable, and the value of a guest that disturbs them is unsure by up to about 1.6 eV."]}}, "structure": {"about": "The lowest form at the interface, relaxed in r²SCAN, in Å, from the guest outwards. The interface is normal to z.", "cell": [[9.396, 3.255, 0.0], [-7.517, 6.51, 0.0], [-0.775, 0.227, 25.058]], "atoms": "S 0.00 0.00 0.00; Co -0.19 2.12 0.24; Co -0.05 0.34 -2.21; Co -1.98 -0.85 0.68; Co 1.92 -0.83 0.95; Si 1.91 -0.74 -1.54; Si -2.02 -0.73 -1.67; Si 1.59 1.58 1.78; Si -2.31 1.49 1.12; Si -0.45 -2.27 1.87; N 0.21 1.05 2.85; Si -0.05 2.62 -1.90; Si 1.53 -2.87 -0.06; N 0.99 -1.72 2.68; N -1.68 -1.23 2.68; Si -2.04 -2.91 -0.26; Si -0.05 -1.78 -3.19; Si 3.70 0.32 -0.06; Si -3.86 0.17 -0.14; Si 1.75 3.47 -0.16; N 2.76 0.46 2.75; Si 1.82 1.44 -3.19; Si -1.90 1.41 -3.25; Si -2.01 3.53 -0.36; Co 1.80 -2.88 -2.32; N -2.63 1.53 2.80; Ta -0.18 -0.61 4.10; Co -0.42 -4.17 0.70; Co -1.94 -2.85 -2.48; Si -0.30 4.15 1.22; Si -0.13 -4.01 -1.64; Co 3.69 0.38 -2.37; Si 3.73 -2.12 1.13; Si -3.83 -1.91 1.51; Co -3.87 0.42 -2.38; N 1.97 3.01 2.85; Si -0.04 0.39 -4.66; Si 3.66 2.52 -1.59; Ta -1.10 2.08 4.09; Co -4.04 2.45 -0.02; N -0.76 3.72 2.82; Co 1.85 3.63 -2.45; N -0.76 -3.84 2.71; Ta 1.69 1.50 4.26; Co -1.88 3.68 -2.63; Ta 2.60 -1.21 4.05; Si -3.73 2.63 -2.12; Ta -2.99 -0.14 4.04; Si 3.68 -1.72 -3.27; Si -3.85 -1.77 -3.20; N 3.89 -2.32 2.82; N -4.58 -0.77 2.68; Ta -2.08 -2.83 4.07; Ta 0.79 -3.38 4.10; N 0.12 0.97 5.63; Co 5.63 -0.83 0.60; Co -0.03 -1.75 -5.48; Si 1.82 -2.84 -4.71; Co -5.72 -0.69 0.80; Si 5.58 -0.72 -1.71; Si -1.93 -2.84 -4.78; N 1.07 -1.74 5.56; N -1.75 -1.20 5.55; Co 1.80 1.48 -5.47; Ta 0.80 4.26 4.08; Si 3.69 0.40 -4.72; Co -1.91 1.47 -5.52; Si -5.76 1.56 1.18; Si -3.82 0.42 -4.74; Ta 4.46 0.92 4.07; Ta -3.93 2.57 4.08; Si 1.84 3.68 -4.77; N 5.76 -0.05 2.64; N -2.68 1.50 5.55; N 2.96 0.39 5.60; Si -1.90 3.68 -4.88; N -5.51 2.00 2.82; Si 1.83 -0.67 -6.29; Si -1.92 -0.70 -6.26; N -0.79 3.69 5.55; N 2.03 3.15 5.61; Si -5.73 1.48 -3.26; N -0.79 -3.91 5.55; Si -0.04 2.59 -6.33; Co 3.69 -1.77 -5.54; Co -3.83 -1.75 -5.48; Ta 5.46 -1.72 4.05; Ta -0.18 -0.66 7.02; Ta -5.81 0.37 4.08; N 3.89 -2.30 5.54; N -4.56 -0.68 5.55; Ta -1.13 2.05 7.02; Ta 1.70 1.50 7.05; Si -0.03 -3.89 -6.34; Ta 2.64 -1.22 6.99; Ta -3.00 -0.12 7.00; Si 3.68 2.58 -6.23; Ta -2.06 -2.83 6.97; Ta 0.76 -3.38 7.00; Si -3.79 2.58 -6.36; Si 0.00 -1.73 -7.80; N 5.76 -0.12 5.54; N -5.50 2.02 5.56; Co -5.68 1.53 -5.55; Si 1.80 1.51 -7.78; Si -1.88 1.54 -7.82; Ta 0.76 4.22 6.99; Si 7.52 -1.73 -3.30; Ta 4.52 0.96 7.00; Si 5.58 -0.67 -6.28; Ta -3.94 2.58 7.00; N 0.13 0.97 8.47; N -1.74 -1.19 8.43; N 1.06 -1.76 8.44; Co -1.89 -0.68 -8.55; Co 1.87 -0.65 -8.59; Si -3.80 -1.79 -7.76; Si 3.72 -1.77 -7.83; N 2.97 0.41 8.45; N -2.69 1.51 8.46; Ta 5.45 -1.75 6.97; Co -0.02 2.64 -8.67; Ta -5.81 0.41 7.02; N -0.82 3.68 8.41; N 2.02 3.11 8.44; N -0.80 -3.92 8.39; Si -0.01 0.46 -9.35; Co -0.04 -3.86 -8.69; Co 7.51 -1.74 -5.59; N 3.89 -2.31 8.42; Co 3.67 2.60 -8.52; N -4.56 -0.69 8.46; Si -3.82 0.35 -9.00; Si -5.71 1.57 -7.83; Co -3.77 2.59 -8.76; Ta -0.13 -0.64 9.94; Si -1.95 -2.83 -9.41; Si 1.82 -2.76 -9.46; Si 3.72 0.47 -9.36; Ta 1.72 1.47 9.94; N 5.77 -0.13 8.41; Ta -1.12 2.09 9.96; Co 5.57 -0.67 -8.58; Ta 2.64 -1.22 9.86; N -5.52 2.03 8.45; Si 1.86 3.73 -9.42; Si -1.86 3.71 -9.47; Ta -2.99 -0.12 9.93; Ta -2.04 -2.81 9.83; Ta 0.73 -3.39 9.93; Ta 0.77 4.18 9.84; Ta 4.55 0.91 9.95; Si -1.86 -0.60 -10.81; Si 7.49 -1.71 -7.87; Si 1.93 -0.50 -10.83; Ta -3.98 2.58 9.95; Si 0.03 2.74 -10.97; N -1.70 -1.22 11.16; N 0.13 1.02 11.34; Ta 5.42 -1.75 9.89; N 1.14 -1.77 11.27; Ta -5.83 0.36 9.94; N -2.70 1.52 11.20; Si -0.06 -3.80 -10.98; Co 0.08 0.49 -11.61; N 2.98 0.33 11.31; Co -3.71 0.71 -11.10; N -0.89 -3.97 11.11; N -0.82 3.79 11.21; N 1.90 3.10 11.30; Si -3.79 2.96 -10.99; N -4.55 -0.70 11.19; Si 5.50 -0.65 -10.79; N 3.88 -2.27 11.29; Si -5.62 -0.60 -10.79; Co 1.75 -2.54 -11.85; Co -2.18 -2.88 -11.72; Co 3.79 0.52 -11.76; Si -1.91 1.55 -12.17; Si -0.29 -1.63 -12.32; Co 2.05 3.78 -11.71; N -5.58 1.97 11.20; Si 1.17 1.90 12.52; N 5.92 -0.13 11.26; Si 2.80 -1.30 12.37; Si -3.78 -1.30 -12.20; Co 5.60 -2.65 -11.90; Si -5.42 1.66 -12.25; Si 7.13 -1.23 12.09"}, "run_times": ["relaxations with the learned potential PET-MAD, which propose the guest's sites, 3 runs (96 to 189 atoms): 55 to 809 s each on 16 vCPUs (AMD EPYC, Intel Xeon).", "r²SCAN relaxation, 12 runs (96 to 189 atoms): 67 to 1,406 s each on 8 vCPUs (AMD EPYC, Intel Xeon).", "r²SCAN single point, with a search for lower electronic states, in the DFT code, 2 runs (96 atoms): 477 to 478 s each on 8 vCPUs (AMD EPYC).", "PBEsol stresses of the perfect crystal, for its lattice, in the DFT code (3 atoms): 6 s on 16 vCPUs (AMD EPYC).", "PBEsol single point, with a search for lower electronic states, in the DFT code, 2 runs (96 atoms): 275 to 282 s each on 8 vCPUs (AMD EPYC).", "RPBE stresses of the perfect crystal, for its lattice, in the DFT code (3 atoms): 6 s on 16 vCPUs (AMD EPYC).", "RPBE single point, with a search for lower electronic states, in the DFT code, 2 runs (96 atoms): 225 to 340 s each on 8 vCPUs (AMD EPYC).", "r²SCAN single point, with a search for lower electronic states, in the DFT code, 10 runs (189 atoms): 1,534 to 3,521 s each on 16 vCPUs (AMD EPYC, AMD EPYC 9755, Intel Xeon).", "PBEsol single point, with a search for lower electronic states, in the DFT code, 3 runs (189 atoms): 536 to 1,860 s each on 16 vCPUs (AMD EPYC, Intel Xeon).", "PBEsol single point, with a search for lower electronic states, in the DFT code, 2 runs (189 atoms): 30 to 63 s each on one H200.", "RPBE single point, with a search for lower electronic states, in the DFT code, 3 runs (189 atoms): 1,081 to 2,355 s each on 16 vCPUs (Intel Xeon).", "RPBE single point, with a search for lower electronic states, in the DFT code, 2 runs (189 atoms): 41 to 115 s each on one H200.", "r²SCAN relaxation (189 atoms): 17 s on one H200.", "r²SCAN relaxation, 3 runs (189 atoms): 322 to 426 s each on 16 vCPUs (AMD EPYC, Intel Xeon).", "r²SCAN single point, with a search for lower electronic states, in the DFT code (189 atoms): 285 s on one H200."]}